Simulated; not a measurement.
{"formula": "FeRh5Al6", "space_group": "Immm", "property": "magnetic ground state among collinear orders", "method": {"name": "r²SCAN", "program": "dft", "known_error": "On metals of V to Ni other than oxides and halides in our tests, it told rightly whether a magnet has a net moment or is an antiferromagnet in 82 of 96, made strong magnets' net moments 14% too large on average, and gave moments to 13 of 22 that have no magnetic order. Its competing phases and elements may have used any of our builds. Put on one zero, their energies agreed within 0.13 meV per atom in nine of ten, but about one magnetic run in fifty ended in another state."}, "notes": ["The moments are spins alone, and a site's is that within a sphere whose radius is about 0.4 of its atom's shortest bond.", "r²SCAN puts the magnetic metals Cr, Fe and Co too low in energy beside many of their compounds, so one that has been made can seem unstable, most of all where that element is among its competing phases.", "Plain r²SCAN's moments in the antiferromagnetic metals that we tested were about right where the measured ones are large, but 1 to 2 μB too high where those are about 2 μB or less. Plain r²SCAN also gives moments, small or large, to many metals that have no magnetic order."], "values": {"magnetic_order": "antiferromagnetic", "kind_of_order_is_decided_in_this_method": true, "net_moment_μB_per_formula_unit": 0.0, "site_moments_μB": {"Fe": [0.51, -0.51]}}, "structure": {"cell": {"a": 4.179, "b": 5.914, "c": 12.537}, "sites": [["Fe", "2a", 0, 0, 0], ["Rh", "2d", 0.5, 0, 0.5], ["Rh", "4i", 0, 0, 0.3335], ["Rh", "4j", 0.5, 0, 0.1683], ["Al", "4h", 0, 0.2591, 0.5], ["Al", "8l", 0, 0.2451, 0.1629]], "relaxed_in": "r²SCAN", "starting_structure": "a calculated one from the Alexandria database"}, "ground_state": {"method": "r²SCAN", "program": "dft", "energy_above_hull_meV_per_atom": 2}, "notes_on_the_results": {"notes": ["Spins are opposed in all of the Fe–Fe pairs at 4.18 Å and in all at 5.91 Å. The spins form alternating (110) layers, 3.4 Å apart.", "This is the lowest state found from seven collinear starts. With the two compared states relaxed and with the full k-points, this state lies 7.6 meV per Fe below the state without moments."]}}